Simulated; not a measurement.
{"formula": "ZrNi4Pt", "space_group": "F-43m", "property": "magnetic ground state among collinear orders", "method": {"name": "r²SCAN", "program": "dft", "known_error": "On metals of V to Ni other than oxides and halides in our tests, it told rightly whether a magnet has a net moment or is an antiferromagnet in 82 of 96, made strong magnets' net moments 14% too large on average, and gave moments to 13 of 22 that have no magnetic order. Its competing phases and elements may have used any of our builds. Put on one zero, their energies agreed within 0.13 meV per atom in nine of ten, but about one magnetic run in fifty ended in another state."}, "notes": ["The moments are spins alone, and a site's is that within a sphere whose radius is about 0.4 of its atom's shortest bond.", "The values with spin–orbit coupling rest on a further run, with no atom moved and the spins started along c. All the others leave it out.", "Moments that are too large can reverse the polarisation's sign, as they do in iron.", "In our tests r²SCAN made most magnetic metals' net moments too large, a few by over half. A weak moment can be several times too large, and even a large one may not be real."], "caution": "Some of these results are doubtful; see the notes after them.", "values": {"magnetic_order": "ferromagnetic", "kind_of_order_is_decided_in_this_method": true, "net_moment_μB_per_formula_unit": 1.34, "magnetisation_T": 0.2, "site_moments_μB": {"Zr": -0.09, "Ni": 0.38, "Pt": 0.13}, "spin_polarisation_at_fermi_level_percent": -48, "with_spin_orbit": {"sizes_of_spin_moments_μB": {"Ni": 0.38}, "net_spin_moment_μB_per_formula_unit": 1.38}, "without_it_on_the_same_k_points": {"sizes_of_spin_moments_μB": {"Ni": 0.39}, "net_spin_moment_μB_per_formula_unit": 1.43}, "list_of_orders": [{"order": "parallel spins", "energy_meV_per_magnetic_atom": 0}, {"order": "spins opposed in 2/3 of the Ni–Ni pairs at 2.40 Å", "energy_meV_per_magnetic_atom": 8.1}, {"order": "no moments", "energy_meV_per_magnetic_atom": 10.8}]}, "structure": {"cell": {"a": 6.733}, "sites": [["Zr", "4a", 0, 0, 0], ["Ni", "16e", 0.6239, 0.6239, 0.6239], ["Pt", "4c", 0.25, 0.25, 0.25]], "relaxed_in": "r²SCAN", "starting_structure": "a calculated one from the Open Quantum Materials Database"}, "ground_state": {"method": "r²SCAN", "program": "dft", "energy_above_hull_meV_per_atom": 0}, "notes_on_the_results": {"notes": ["By their coarse meshes of k-points, the list's energies can be several meV off.", "The polarisation is averaged over about 0.1 eV, and is negative since it favours the minority spin.", "DFT often gives a metal weak moments that the real one lacks, so this one's may not be real.", "This is the lowest state found from eight collinear starts. The list's distances and energies, per Ni, are from rougher runs with fewer k-points, on the structure relaxed from parallel spins. With the full k-points, and relaxed only where that promised a gain, the best other state lies 8.5 meV per Ni higher."]}}